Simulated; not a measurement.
{"material": "amorphous As₅S₈₅Se₁₀", "nominal_atomic_percent": {"As": 5.0, "S": 85.0, "Se": 10.0}, "how_its_cells_were_made": "A learned potential (a NEP) cooled 6 melts of about 100 atoms (starting temperature 1200 K) at 0.7 K/ps, under 0.3 GPa, and another, PET-MAD, annealed them. VASP, in r²SCAN+rVV10 without spin, then relaxed each glass's atoms and volume at 0 K. The melts were cooled under a load, which was chosen to bring six trial glasses near their measured densities. So fast a quench leaves more disorder than a real glass has, and the composition may really crystallise or unmix.", "cell": "Number 1 of 6. One cell's values scatter about the glass's.", "atoms_in_the_cell": {"As": 4, "S": 83, "Se": 10}, "structure": {"method": "A learned potential's quench, last relaxed in r²SCAN+rVV10 by our DFT code.", "cubic_cell_side_angstrom": 14.067, "positions_angstrom": {"As": [[9.05, 6.77, 10.17], [4.46, 13.54, 7.15], [12.71, 1.01, 6.22], [6.51, 9.28, 10.88]], "S": [[8.97, 11.87, 8.01], [0.61, 6.21, 3.72], [5.59, 1.43, 6.66], [13.98, 6.46, 5.64], [6.59, 9.1, 3.4], [10.18, 0.57, 3.0], [13.29, 0.42, 4.08], [9.33, 2.68, 9.2], [6.82, 1.52, 11.43], [6.25, 7.33, 13.68], [7.68, 12.39, 11.71], [2.49, 14.05, 6.16], [10.35, 0.91, 0.95], [9.55, 12.69, 12.58], [0.87, 2.69, 8.09], [10.94, 11.72, 11.49], [7.38, 10.09, 1.83], [7.04, 3.29, 1.46], [1.22, 8.04, 2.96], [10.53, 9.98, 3.83], [1.16, 9.42, 11.86], [7.3, 13.89, 10.37], [4.07, 2.56, 5.79], [13.25, 9.96, 6.74], [5.54, 12.6, 5.4], [6.34, 1.93, 2.87], [11.13, 7.5, 9.59], [1.69, 0.1, 13.37], [11.11, 2.58, 5.87], [2.05, 10.96, 8.06], [12.38, 3.47, 1.78], [7.68, 3.97, 9.06], [5.14, 11.22, 13.25], [5.98, 8.72, 8.74], [3.26, 2.46, 1.42], [1.37, 11.97, 9.72], [8.23, 6.74, 13.79], [13.05, 10.01, 1.39], [11.98, 6.0, 5.81], [6.87, 4.47, 5.31], [3.12, 5.77, 1.12], [5.76, 0.28, 1.77], [2.7, 11.67, 1.33], [7.43, 13.39, 1.09], [12.77, 3.63, 10.39], [5.63, 7.35, 11.74], [12.22, 1.71, 0.73], [0.22, 8.39, 1.2], [13.93, 3.45, 12.08], [3.65, 4.26, 10.36], [4.06, 5.95, 4.26], [4.42, 4.81, 8.53], [8.51, 5.63, 8.23], [10.8, 12.15, 7.17], [3.06, 7.78, 9.72], [8.76, 5.13, 4.96], [8.92, 5.51, 2.93], [4.8, 10.63, 5.65], [3.18, 1.17, 4.62], [5.7, 6.25, 5.36], [2.64, 7.66, 7.76], [8.24, 4.91, 12.79], [8.92, 1.06, 8.08], [3.72, 10.22, 0.3], [4.65, 9.86, 3.8], [3.79, 4.03, 0.21], [7.86, 10.61, 6.82], [11.75, 8.15, 11.47], [0.75, 11.3, 6.5], [3.5, 2.18, 10.31], [9.74, 8.31, 4.71], [1.31, 7.64, 10.87], [9.81, 5.11, 11.5], [7.77, 8.76, 7.72], [12.07, 10.8, 8.16], [4.61, 6.54, 2.26], [11.66, 13.33, 3.54], [0.2, 2.65, 6.15], [14.04, 4.35, 8.95], [0.06, 10.71, 10.69], [1.13, 12.41, 0.19], [10.92, 7.7, 6.28], [8.98, 3.68, 1.99]], "Se": [[4.69, 1.42, 12.01], [4.68, 10.85, 11.11], [10.94, 9.48, 1.68], [9.19, 1.54, 5.9], [2.68, 5.42, 7.34], [11.85, 5.08, 0.37], [10.38, 9.62, 12.27], [13.84, 5.34, 13.22], [8.3, 12.01, 2.58], [1.28, 1.71, 0.8]]}}, "density": {"method": "The volume that VASP's r²SCAN+rVV10 gave after the learned potential's quench.", "known_error": "It was about 4% under the measured density in 32 chalcogenide glasses and films.", "g_per_cm3": 2.24}, "thermal_conductivity": {"method": "Calculated by the harmonic theory of Allen and Feldman, in r²SCAN+rVV10 without spin, by our plane-wave PAW DFT code. That relaxed the cell's atoms again at its volume, to 0.003 eV/Å, and found its force constants by perturbation theory, at 300 eV and Γ. They were interpolated to 4×4×4 wavevectors, with the long-ranged forces of the Born charges. A mode's diffusivity sums its couplings to the others by the heat flux, and we gave that sum's delta function a Gaussian's standard deviation of 0.64 meV, which is four spacings of the lower half of the modes. The modes have Bose–Einstein statistics, and the structure is frozen at every temperature. Anharmonicity, the long free paths of sound waves, any electrons' heat and a film's interfaces are left out.", "known_error": "It usually reads low, and it failed its check on changes. For about 35 chalcogenide glasses and films at room temperature, it gave a median of about 0.75 of the measured value, and 0.6 to 1.15 for eight in ten. Most bulk selenides read about 0.7, as did Ge₂Sb₂Te₅, the best-measured film, while one laboratory's films and two Te-rich glasses mostly read high. It followed the changes among bulk Ge–Ga–Se glasses, but among like tellurides it did worse than assuming none. Other temperatures are unchecked, and many such glasses soften or crystallise below 600 K.", "at_300_k_w_per_m_k": 0.146, "along_x_y_and_z_at_300_k_w_per_m_k": [0.159, 0.158, 0.121], "by_temperature_w_per_m_k": {"100 K": 0.131, "150 K": 0.139, "200 K": 0.143, "250 K": 0.145, "300 K": 0.146, "400 K": 0.147, "500 K": 0.148, "600 K": 0.148}}, "dielectric_response": {"method": "Perturbation theory in r²SCAN+rVV10 by our DFT code, on one shifted k-point, with the ions' part from the harmonic modes at Γ. One soft mode can dominate that part in a cell.", "known_error": "These weren't checked against measurements, and defect levels in a quenched cell's gap can inflate them. In 99 chalcogenide cells the electronic constant was a median 6% above that of a method in VASP, and the static one 9%.", "electronic_dielectric_constant": 4.63, "static_dielectric_constant": 5.01, "mean_born_charges_e": {"As": 1.33, "S": -0.08, "Se": 0.13}}, "run_times": ["r²SCAN+rVV10 relaxation, perturbation theory with a field and Allen–Feldman sums in our DFT code (97 atoms): 705 s on 16 vCPUs (AMD EPYC)."]}